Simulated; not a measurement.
{"formula": "K2MnF4", "space_group": "I4/mmm", "property": "altermagnetism and spin splitting", "method": {"name": "r²SCAN+U (U = 1.7 eV on Mn)", "program": "dft", "known_error": "Its classing of a given order agreed with a second analysis for all 137 antiferromagnets in our tests, so it is as sure as the calculated order and structure."}, "notes": ["In the calculated order, spins are opposed in all of the Mn–Mn pairs at 4.18 Å and in none at 5.91 Å. The real crystal's pattern can be another.", "The remaining notes are on the crystal's structure and ground state.", "In our tests on five chlorides and bromides, the gap in r²SCAN with a U was up to 1.5 eV too narrow. We have tested no fluoride, whose gap may be several eV too narrow.", "r²SCAN+U can choose the wrong magnetic order, or give one to a crystal that really has none."], "caution": "The crystal's structure or ground state is in some doubt; see the notes after the results.", "values": {"is_altermagnet": false, "largest_spin_moment_within_a_sphere_μB": 4.22}, "measured": ["Measured: ordered moment 4.5 μB (tetragonal, for Mn, neutron diffraction).", "Measured: ordered moment 4.54 μB (K2NiF4 type, single crystal, for Mn, 4.2 K, neutron scattering)."], "structure": {"cell": {"a": 4.176, "c": 13.204}, "sites": [["K", "4e", 0, 0, 0.3546], ["Mn", "2a", 0, 0, 0], ["F", "4c", 0, 0.5, 0], ["F", "4e", 0, 0, 0.1597]], "relaxed_in": "r²SCAN+U (U = 1.7 eV on Mn)", "starting_structure": "a calculated one from the Materials Project"}, "ground_state": {"method": "r²SCAN+U", "program": "dft", "energy_above_hull_meV_per_atom": 1, "magnetic_order": "antiferromagnetic"}, "notes_on_the_results": {"notes": ["It isn't an altermagnet, since a translation takes one spin's atoms to the other's, which makes the two spins' bands the same at every k-point. None of the orders that were searched is one.", "The remaining notes are on the crystal's structure and ground state.", "Learned potentials relaxed some other structures of this formula and put them higher, and DFT didn't calculate them, so one may still be lower."]}}